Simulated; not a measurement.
{"formula": "Pd2ZrAl", "space_group": "Fm-3m", "property": "relaxed structure and ground state", "method": {"name": "LAK", "program": "VASP 6.6.1", "in_general": "The crystal is relaxed with density functional theory in VASP, a plane-wave PAW code, using LAK, a meta-GGA functional, with spin. DFT starts from a learned potential's guess (PET-MAD or PET-OMat) where that lies near the starting structure, and from the starting structure too where the guess goes far. A few collinear magnetic orders are tried wherever a moment survives, and the relaxation keeps the starting symmetry unless such an order lowers it. All this is at 0 K, for perfectly ordered crystals, without zero-point energy, spin–orbit coupling, a Hubbard U or long-range dispersion forces. VASP gives the energies, forces and stresses, and our own optimiser moves the atoms and the cell, with the stress corrected for the finite cutoff."}, "values": {"volume_Å3_per_atom": 17.3, "density_g_per_cm3": 7.95, "formation_energy_eV_per_atom": -0.706, "band_gap_eV": 0.0, "magnetic_order": "none"}, "structure": {"cell": {"a": 6.517}, "sites": [["Pd", "8c", 0.25, 0.25, 0.25], ["Zr", "4a", 0, 0, 0], ["Al", "4b", 0.5, 0.5, 0.5]], "relaxed_in": "LAK", "starting_structure": "a calculated one from the Materials Project", "before_relaxation": {"space_group": "Fm-3m", "cell": {"a": 6.425}, "sites": [["Pd", "8c", 0.25, 0.25, 0.25], ["Zr", "4a", 0, 0, 0], ["Al", "4b", 0.5, 0.5, 0.5]]}}, "notes_on_the_results": {"notes": ["Relaxed Pd₂ZrAl: space group Fm-3m, 4 atoms in the primitive cell, 17.30 Å³ per atom, 7.95 g/cm³", "Neighbours: Pd has 4 Al at 2.82 Å, 4 Zr at 2.82 Å and 6 Pd at 3.26 Å. Zr has 8 Pd at 2.82 Å and 6 Al at 3.26 Å. Al has 8 Pd at 2.82 Å and 6 Zr at 3.26 Å.", "Formation energy: −0.706 eV per atom, from fcc Pd (space group Fm-3m, ferromagnetic in LAK, unlike the real metal), hcp Zr (space group P6_3/mmc) and fcc Al (space group Fm-3m).", "Magnetism: no moments. No lower state came from starting with parallel spins.", "Band gap (LAK): none, so it is a metal. The density of states at the Fermi level, averaged over about 0.1 eV, is 0.67 per eV per atom."]}, "run_times": {"this_calculation": ["VASP, LAK single point, 3 runs (4 atoms, light settings): from 56 s (7×7×7 k-mesh) to 1.8 min (7×7×7 k-mesh, spin-polarised) on 4 vCPUs (AMD EPYC), summing to 3.7 min.", "The learned potential PET-OMat, finite-difference Hessian to precondition DFT's relaxation, 2 runs (4 atoms): 9 to 10 s each on 4 vCPUs (Intel Xeon).", "VASP, LAK relaxation (4 atoms, 7×7×7 k-mesh, 4 steps): 3.4 min on 4 vCPUs (AMD EPYC).", "VASP, LAK relaxation (4 atoms, 12×12×12 k-mesh, 3 steps): 2.5 min on 16 vCPUs (Intel Xeon).", "VASP, LAK single point with band energies (4 atoms, 9×9×9 k-mesh, bands at 72 k-points): 3.1 min on 4 vCPUs (AMD EPYC).", "Together these used 82 vCPU-minutes."]}}